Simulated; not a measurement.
{"formula": "K2ThGeTe4", "space_group": "P2/m", "property": "refractive index and optical absorption", "method": {"name": "r²SCAN+rVV10 by independent particles, moved to HSE06's gap, without excitons, local fields, phonons or spin–orbit coupling", "program": "dft", "known_error": "In our tests on 54 crystals with direct gaps over 1.2 eV, it missed the refractive index measured below the gap by 3% on average, while Abbe numbers were about a quarter too high, and absorption near the edge was often only half the measured."}, "notes": ["If p, d or f levels of Te form a band edge, spin–orbit coupling mixes them, which can brighten a weak or forbidden transition, though not one that parity forbids, and can shrink the spread between polarisations.", "The onsets share the error of HSE06's gap. In our tests on 150 semiconductors to which it gave 1 to 4 eV, HSE06 missed the measured gap by 0.3 eV on average, and was up to about 1 eV too narrow in ionic ones.", "Coordinates of k are in the reciprocal axes of the conventional cell.", "The remaining notes are on the crystal's structure and ground state.", "The gap in r²SCAN+rVV10 is typically 20 to 30% too narrow, by our tests."], "caution": "Some of these results are doubtful; see the notes after them.", "values": {"refractive_index_at_long_wavelengths": 2.87, "electronic_permittivity": 8.21, "refractive_index_at_589_nm": 3.51, "refractive_index_at_589_nm_by_polarisation": {"nearly perpendicular to the ab plane": 2.9, "along b": 3.78, "at 4° from a": 3.78}, "birefringence_at_long_wavelengths": 0.415, "birefringence_at_589_nm": 0.88, "abbe_number": null, "onset_of_direct_absorption_at_1_per_μm_eV": 2.17, "onset_above_band_gap_eV": 0.47, "onset_of_direct_absorption_at_10_per_μm_eV": 2.55, "direct_absorption_at_589_nm_per_μm": 0.31, "efficiency_of_an_ideal_solar_cell_0.5_μm_thick_by_direct_absorption_percent": 14.5}, "structure": {"cell": {"a": 7.804, "b": 4.526, "c": 8.426, "beta": 107.7}, "sites": [["K", "1a", 0, 0, 0], ["K", "1e", 0.5, 0.5, 0], ["Th", "1f", 0, 0.5, 0.5], ["Ge", "1g", 0.5, 0, 0.5], ["Te", "2m", 0.2457, 0, 0.7119], ["Te", "2n", 0.2695, 0.5, 0.2953]], "relaxed_in": "r²SCAN+rVV10", "starting_structure": "a calculated one from the Alexandria database"}, "ground_state": {"method": "r²SCAN+rVV10", "program": "dft", "energy_above_hull_meV_per_atom": 55, "magnetic_order": "none"}, "notes_on_the_results": {"notes": ["Every transition is moved up by 0.24 eV, which makes the least direct gap 1.92 eV, as in HSE06. The band gap in HSE06 is 1.70 eV, and without phonons nothing is absorbed between the two.", "The transition across r²SCAN+rVV10's least direct gap, at the zone-boundary point k = (0.5, 0, −0.5), is weak: its Kane energy 2|p|²/m is 0.03 eV, as a mean over polarisations. The first transition at that point whose mean Kane energy is 1 eV or more lies 0.75 eV higher.", "Some polarisation reaches 1 per μm at 2.14 eV, and at 2.52 eV all of them do, a spread of 0.38 eV. The first polarisation lies along b and the last at 7° from c, 90° apart.", "Up to 9 eV, the mean ε₂, smoothed by 0.1 eV, has a peak of 14 at 3.1 eV.", "Light of 589 nm lies above the direct gap, so the index there is the real part of a complex one, which we haven't tested and which can change fast with the wavelength. The mean index rises by 1.4520 from 656 to 486 nm, for an Abbe number of 1.7, which doesn't count, since the crystal absorbs at or near those wavelengths.", "Sunlight (AM1.5G) offers 22.5 mA/cm² above the band gap of 1.70 eV, of which a film 500 nm thick on a mirror, with no reflection at its front, absorbs 11.4 by direct transitions. With only the radiative loss of a perfect absorber with that gap, a film's efficiency would be 14.5%.", "Spin–orbit coupling, which is left out, narrows the least direct gap by 0.12 eV, and may move the onsets by as much."]}, "run_times": {"this_property": ["HSE06 single point with band energies (8 atoms, 54 k-points, bands at 8 k-points): 35 s on 16 vCPUs (Intel Xeon).", "r²SCAN+rVV10 single point with independent-particle optics (8 atoms, 54 k-points, 115 bands, k·p interpolation between the k-points): 72 s on 4 vCPUs (Intel Xeon).", "r²SCAN+rVV10 single point with independent-particle optics (8 atoms, 54 k-points, 1 k-point for the optics, 29 empty bands): 38 s on 4 vCPUs (Intel Xeon).", "Together these used 17 vCPU-minutes."]}}